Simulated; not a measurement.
{"formula": "Hf8Pd3Zn", "space_group": "P4/mmm", "property": "optical response and colour of a metal", "method": {"name": "r²SCAN", "program": "dft", "known_error": "In our tests on 21 metals, its reflectance near 633 nm missed the measured one by 4 percentage points in the median, but by 19 to 28 in copper, TiN and AuAl₂, and in an earlier test by 38 in VN."}, "notes": ["The spectrum is that of independent particles, without local fields or spin–orbit coupling. The free electrons' damping isn't calculated, but taken as 0.1 eV. The transitions between bands are smeared by 0.1 eV, and their lifetimes, which would smooth peaks and dips, are left out.", "A reflectance is a flat surface's at normal incidence, and the colour is that of its mirror reflection in daylight. They and ε are means over polarisations. The film is free-standing and has that mean ε, and the sunlight is AM1.5G. The sphere is far smaller than the wavelength, and a value for a range is a mean over photon energy. The dip is the lowest clear local minimum from 390 to 750 nm, and its place is only rough.", "The lowest plasmon is taken as the first energy at which ε₁ rises through zero with an ε₂ under 2, or under 5 if that zero is sharp. The strongest peak of energy loss can lie far higher. Over 8 eV ε₁ often grazes zero, so the plasmon can be many eV wide, and another zero could have counted. Its energy hasn't been tested against measurement."], "structure": {"cell": {"a": 3.255, "c": 21.892}, "sites": [["Hf", "2g", 0, 0, 0.1701], ["Hf", "2g", 0, 0, 0.3281], ["Hf", "2h", 0.5, 0.5, 0.0787], ["Hf", "2h", 0.5, 0.5, 0.4201], ["Pd", "1a", 0, 0, 0], ["Pd", "2h", 0.5, 0.5, 0.2494], ["Zn", "1b", 0, 0, 0.5]], "relaxed_in": "r²SCAN", "starting_structure": "a guess, made by putting other elements into another crystal's structure, and relaxing or resizing it with learned potentials"}, "values": {"unscreened_plasma_energy_of_free_electrons_eV": 3.72, "least_unscreened_plasma_energy_over_polarisations_eV": 3.09, "polarisation_of_plasmon_and_onset": "across c", "lowest_plasmon_eV": 13.36, "interband_onset_eV": null, "reflectance_percent": {"450 nm": 56, "550 nm": 52, "633 nm": 59, "650 nm": 59}, "permittivity_at_633_nm": {"ε1": -0.9, "ε2": 26}, "dip_in_reflectance": {"wavelength_nm": 520, "reflectance_percent": 51}, "interband_ε2": {"0.5 eV": 53, "0.75 eV": 33, "1 eV": 26, "1.25 eV": 26, "1.5 eV": 23, "2 eV": 24, "3 eV": 17, "5 eV": 11}, "plasmonic_quality_−ε1/ε2_at_633_nm": 0.03, "colour_CIELAB": {"L*": 78, "a*": 5, "b*": -1, "C*": 5}, "sunlight_absorbed_by_an_opaque_piece_percent": 43, "daylight_through_a_10_nm_film_percent": 21, "width_of_hyperbolic_range_eV": 0.0, "absorption_of_a_small_sphere_in_water_um2_per_um3": {"400 to 700 nm": 13, "700 to 1350 nm": 5.0}, "mean_interband_ε2_from_800_to_2500_nm": 30}, "ground_state": {"method": "r²SCAN", "program": "dft", "energy_above_hull_meV_per_atom": 0, "magnetic_order": "none"}, "notes_on_the_results": {"notes": ["The free electrons' plasma energy is 3.72 eV (4.0 across c and 3.1 along c). The plasmon is given for light polarised across c, where the crystal conducts best. That polarisation's ε₁ first rises through zero at 0.88 eV, but with an ε₂ of 24 that is too damped to count as a plasmon. The lowest zero that is sharp, or has little loss, is the plasmon at 13.36 eV.", "Up to 8 eV, the mean ε₂ of the transitions between bands has a local peak of 12 at 5.1 eV. For light polarised across c, the ε₂ of the transitions between bands is already over 1 at 0.3 eV, the lowest energy that is looked at, so no onset is given. A clear window, in which it stays under 1 just above the plasmon, is looked for only where the plasmon lies under 5 eV.", "At 633 nm, by axis, ε is 2.2 + 28i across c and −7.1 + 22i along c. Depending on the polarisation, it reflects 58% across c and 62% along c, a contrast of 4 points.", "Between 0.5 and 5 eV, a small sphere of it in water absorbs with its most prominent peak at 4.07 eV, where its cross-section for each volume is 55 μm² per μm³ and ε is −1.4 + 6.9i for the polarisation that absorbs most. The sphere's plasmon needs ε₁ near −3.5 and a small ε₂.", "From 0.89 eV to 1.24 eV, ε₁ is negative for one polarisation and positive for another, and that is the widest of several such stretches. But to count as hyperbolic it has to be larger in size than ε₂ in both, and no such range is 0.05 eV wide. Within that stretch it comes nearest at 0.99 eV, where ε is 6.8 + 27i across c and −6.4 + 27i along c."]}, "run_times": {"this_property": ["r²SCAN single point with independent-particle optics (12 atoms, 256 k-points, 64-point k-mesh for the optics, 263 bands, k·p interpolation between the k-points): 5.7 min on 4 vCPUs (Intel Xeon)."]}}